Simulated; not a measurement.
{"title": "SF₆ breaking its S–F bond, on bare GaAs(110)", "sort": "an etchant's dissociation", "process": "chemical etching, by neutral molecules or atoms in a vacuum, with no ions, light or solvent", "equation": "the surface + SF₆(g) → F (on 1 As) + 2 F (each on 1 Ga) + SF₃ (near the surface, with no covalent bond to it), where the SF₃ is held as a cation, with a Bader charge of +0.7", "notation": "A star marks an atom that is bound to the rest of the solid, a dot a dangling bond, and (g) one molecule or atom in the gas.", "surface": "bare GaAs(110).", "molecules": ["SF₆, sulfur hexafluoride"], "series": [{"series": "A molecule breaks one of its bonds on a bare surface (the surface: bare GaAs(110))", "what_changes": "the etchant", "here": "SF₆"}, {"series": "A molecule breaks one of its bonds on a bare surface (the etchant: SF₆)", "what_changes": "the surface and its site", "here": "bare GaAs(110)"}], "method": {"slab": "The slab was cut from the bulk crystal, with 5 atomic layers and a bare, relaxed back. The lowest 2 are held. For this record DFT relaxed all but the 24 held atoms of the slab's 60 (Ga₃₀As₃₀), in a periodic cell of 11.98 by 11.30 Å at 90° (1.35 nm²) that is 27.5 Å high. The cell's sides and the held atoms' places were set beforehand, with our DFT code, another plane-wave PAW code.", "dft": "Plane-wave PAW DFT in VASP 6.6.1, with a cutoff of 500 eV, a 2×2 mesh of k-points shifted from Γ by 0.5 and 0.5 of a step, Gaussian smearing of 0.01 eV and a dipole correction. Each gas is one molecule in a box, at the same cutoff. The PAW datasets are VASP's As_GW, As_d, F_GW_new, Ga_d and S_h, whose projectors are applied in real space on slabs. Of an element's two, the one with the d shell as valence is for its atoms in the bonds that the search named, those that leave, those bound to N, O or F before the step, and a gas's. Structures were converged on r²SCAN+rVV10's own forces, to 0.045 eV/Å unless a doubt says otherwise, by our optimiser, in which a learned potential only chooses the next point. Each energy is then a single point from a fresh start, with its total moment held at a whole number. Where a closed shell on a slab had orbitals that polarise easily, or a narrow gap, a start with opposed moments was tried too, and a triplet if that won, if the gap was narrow or, in r²SCAN+rVV10, if one atom had filled and empty levels close together. A molecule with a small gap was tried at other total moments. Other methods began from r²SCAN+rVV10's moments, and on a slab kept an open shell's total. The lowest state is given, and that search can miss a lower one. The values in HSE06-D3(BJ), rev-vdW-DF2 and RPBE are such single points on r²SCAN+rVV10's structures, and not those methods' own minima or saddles. RPBE has no dispersion term, so can put a state that dispersion binds, as it does a large adsorbed molecule, far too high. Short launches in RPBE start each run, seed its spins, and print the charges of r²SCAN+rVV10's orbitals, which they then hold still. Their energies and forces, of which VASP can warn, aren't used. HSE06's exact exchange is on VASP's coarser grid (PRECFOCK = Fast), which by an estimate puts about 1% of such cases off by 0.02 to 0.05 eV, or over 10% of a small value.", "search": "Paths were searched with the potential PET-MAD (PET-MAD-S 1.6, learned from r²SCAN without spin), with D3(BJ) added. From 4 choices of reacting atoms it relaxed 106 poses with the bonds half made, tried to climb from 14 of them to saddles, and drove the bonds from 10 other starts, and found 5 paths, repeats included. The choices were of these sorts: with only F drawn to Ga; with F drawn to Ga and S to As; with F drawn to Ga and S to Ga. 2 of the lowest paths were then tried in DFT. The record gives one that runs downhill from the gas if there is one, and otherwise the lowest, preferring those without side reactions. Each saddle has a negative curvature in DFT, and was followed down on both sides. A lower path, or another reaction altogether, may exist. Any barrier between the gas and the path's start wasn't searched for in DFT. Beside those counts, a second search from 30 new starts, with another learned potential, offered DFT no further path. The lowest product was also sought by a second search, from new starts.", "zero_point_terms": "They are harmonic, from the vibrations of 14 atoms at and around the reacting bonds, with all the others held. DFT's are from central differences of 0.03 Å, which soften the turning of an X–H, so that a free H₂'s or HF's reads up to about 200i cm⁻¹. "}, "known_errors": ["This sort of step hasn't been checked against measurements. Where 17 saddles from the same search were set against experiments, mostly for small molecules on silicon and metals, r²SCAN+rVV10's energy from the gas was off by 0.38 eV on average (70% of their mean size), and too low in 16. These checks, and any counts of repeated searches, are from calculations in our DFT code, another code. The quickest 26 of 28 steps that were searched afresh in both codes had the same sort of outcome, though in one a search found only a part of the path. Their r²SCAN+rVV10 barriers and other energies differed by a mean 0.018 eV (under 2%), and by at most 0.05 eV but for two reaction energies (0.13 and 0.28 eV), whose searches probably found different products. The other 2 weren't compared.", "In a random 44 steps with a whole barrier, a harder search from another seed moved that by a mean 0.04 eV (3%), and lowered no highest saddle by over 0.05 eV, but in two it found only a barrier 0.3 or 0.5 eV (5 or 48%) higher. Of eight with a partial or stray path, it lowered one by 1.05 eV (75% of those barriers' mean). Of 11 with no barrier, it gave a saddle in one. ", "Energies are electronic ones, extrapolated to no smearing, with no zero-point, thermal or entropy terms and no spin–orbit coupling. They hold for this slab and coverage, and the slab's size wasn't varied for this case.", "The usual search tries only some starts, at nearby pairs of sites, so for a dissociation it can miss a much easier route, such as an attack from another side or by a farther atom."], "doubts": ["Some of these results are doubtful; see the notes after them."], "reacting_bonds": {"mechanism_searched": "One S–F bond parts. The halves were drawn towards open atoms of the surface, but are free to end anywhere, or to part further.", "site_and_mechanism": "with F drawn to Ga and S to Ga", "bonds_to_break": ["F62–S61"], "pairs_that_the_search_drew_together": ["Ga49–F62", "Ga51–S61"]}, "outcome": "One saddle was found on the path. A separate search gave no usable product with just one of the gas's bonds parted. ", "values": [{"quantity": "barrier", "definition": "The energy of the saddle less that of the path's start.", "eV": null, "withheld_because": ["The single point of the saddle, whose energy is the one used, lies 0.34 eV below the run that made its structure, so the two are probably in different electronic states."]}, {"quantity": "saddle's energy from the gas", "definition": "The energy of the saddle less that of the reactants apart. It's negative where the saddle lies below the gas's level.", "eV": null, "withheld_because": ["The single point of the saddle, whose energy is the one used, lies 0.34 eV below the run that made its structure, so the two are probably in different electronic states."]}, {"quantity": "reverse barrier", "definition": "The energy of the saddle less that of the path's end.", "eV": null, "withheld_because": ["The single point of the saddle, whose energy is the one used, lies 0.34 eV below the run that made its structure, so the two are probably in different electronic states."]}, {"quantity": "largest rise", "definition": "Each method's own largest rise from one state to a later one, between the reactants and the products, among the states that it calculated. In r²SCAN+rVV10 it's from the path's start to the saddle.", "eV": null, "withheld_because": ["The single point of the saddle, whose energy is the one used, lies 0.34 eV below the run that made its structure, so the two are probably in different electronic states."]}, {"quantity": "adsorption energy", "definition": "The energy of the path's start less that of the reactants apart. It's negative where the gas binds, before it reacts. Only places near the reacting sites were searched.", "eV": {"r²SCAN+rVV10": -0.28, "HSE06-D3(BJ)": -0.28, "rev-vdW-DF2": -0.21, "RPBE": 0.21}, "agreement": "The slab's 3 methods with dispersion agree on the sign, and span 0.07 eV, or 25% of r²SCAN+rVV10's value. RPBE, without dispersion, has the opposite sign to r²SCAN+rVV10.", "zero_point_term_to_add_eV": {"r²SCAN+rVV10": 0.01}}, {"quantity": "reaction energy", "definition": "The energy of the path's end less that of the reactants apart. It's negative where the step releases energy. The product is the minimum in which this path ends, and may not be the lowest.", "eV": {"r²SCAN+rVV10": -2.54, "HSE06-D3(BJ)": -2.36, "rev-vdW-DF2": -2.75, "RPBE": -2.07}, "agreement": "The slab's 3 methods with dispersion agree on the sign, and span 0.39 eV, or 15% of r²SCAN+rVV10's value. RPBE, without dispersion, has the same sign as r²SCAN+rVV10.", "zero_point_term_to_add_eV": {"r²SCAN+rVV10": -0.12}}], "notes": ["No rate is given, since the barrier or the vibrations that were calculated don't support one.", "HSE06-D3(BJ)'s values, and any that build on them, are less sure for the saddle, where r²SCAN+rVV10's gap is under 0.3 eV, since exact exchange on so few k-points can open a false gap."], "states": {"about": "All of these are r²SCAN+rVV10's, unless a key names another method. An atom's number is its place in the cell, and a bonded neighbour is any atom within about 1.3 times the sum of the covalent radii, which at a saddle can be a mere contact. Energies count from the surface before the step, with any arriving gas far away. An imaginary wavenumber is from DFT's curvature along a direction that the optimiser's model gave, so its size is roughly a lower limit. An atom's moment is that within its Voronoi cell. A slab's gap and edges are those of the whole thin slab at its k-points, surface states and underside included, so they aren't the material's own. Those points omit Γ, so they can overstate even the slab's gap, and serve only to compare states. Where a molecule has no bound empty level, its LUMO is a state of its box. The dipole is the whole cell's, and is positive where its positive end is on top. Bader's charges are from VASP's smooth valence density, in basins that critic2 found, and in tests lay up to 0.23 e from those of our DFT code (about 6% of Si's, and 10% of H's). ", "in_order": [{"state": "the surface before the step", "is": "a minimum", "bonded_neighbours_Å": {"Ga49": "As43 2.41, As59 2.42, As55 2.42", "Ga51": "As45 2.42, As57 2.42, As55 2.42"}, "bader_charges_e": {"Ga49": 0.65, "Ga51": 0.65}, "gap_eV": {"r²SCAN+rVV10": 1.69, "HSE06-D3(BJ)": 2.03}, "band_edges_from_the_vacuum_eV": {"r²SCAN+rVV10": {"highest_filled": -5.54, "lowest_empty": -3.86}, "HSE06-D3(BJ)": {"highest_filled": -5.7, "lowest_empty": -3.67}}, "dipole_e_Å": 0.0}, {"state": "the arriving gas", "is": "a molecule of SF₆", "lengths_Å": {"F62–S61": 1.57}, "bonded_neighbours_Å": {"S61": "F64 1.57, F65 1.57, F66 1.57, F67 1.57, F63 1.57, F62 1.57", "F62": "S61 1.57"}, "bader_charges_e": {"S61": 3.95, "F62": -0.66}, "homo_lumo_gap_eV": {"r²SCAN+rVV10": 8.13, "HSE06-D3(BJ)": 9.95}}, {"state": "the path's start", "is": "a minimum", "energy_eV": -0.28, "lengths_Å": {"F62–S61": 1.6, "Ga49–F62": 2.75, "Ga51–S61": 5.48}, "bonded_neighbours_Å": {"Ga49": "As43 2.41, As55 2.42, As59 2.42", "Ga51": "As45 2.41, As55 2.42, As57 2.42", "S61": "F65 1.57, F67 1.57, F63 1.57, F66 1.57, F64 1.57, F62 1.60", "F62": "S61 1.60"}, "bader_charges_e": {"Ga49": 0.69, "Ga51": 0.65, "S61": 3.92, "F62": -0.69, "sum over the atoms from the gas": -0.06}, "gap_eV": {"r²SCAN+rVV10": 1.69, "HSE06-D3(BJ)": 2.03}, "dipole_e_Å": 0.11}, {"state": "the saddle", "is": "a saddle", "lengths_Å": {"F62–S61": 2.27, "Ga49–F62": 1.87, "Ga51–S61": 4.82}, "bonded_neighbours_Å": {"Ga49": "F62 1.87, As59 2.43, As55 2.46, As43 2.47", "Ga51": "As55 2.39, As57 2.41, As45 2.42", "S61": "F67 1.56, F63 1.63, F65 1.63, F64 1.67, F66 1.68", "F62": "Ga49 1.87"}, "bader_charges_e": {"Ga49": 0.99, "Ga51": 0.67, "S61": 3.0, "F62": -0.71, "sum over the atoms from the gas": -0.83}, "moments_muB": {"cell": 0.0, "As55": -0.43, "S61": 0.38, "F66": 0.12, "F65": 0.12}, "gap_eV": {"r²SCAN+rVV10": 0.17, "HSE06-D3(BJ)": 0.45}, "dipole_e_Å": -0.45}, {"state": "the path's end", "is": "a minimum", "energy_eV": -2.54, "lengths_Å": {"F62–S61": 2.21, "Ga49–F62": 1.9, "Ga51–S61": 3.55}, "bonded_neighbours_Å": {"Ga49": "F62 1.90, As59 2.42, As43 2.42, As55 2.49", "Ga51": "F66 1.90, As57 2.42, As45 2.42, As55 2.49", "S61": "F65 1.53, F63 1.56, F67 1.56", "F62": "Ga49 1.90"}, "bader_charges_e": {"Ga49": 0.97, "Ga51": 0.97, "S61": 2.64, "F62": -0.72, "sum over the atoms from the gas": -1.43}, "gap_eV": {"r²SCAN+rVV10": 1.72, "HSE06-D3(BJ)": 2.08}, "dipole_e_Å": 0.15, "other_bonds_since_the_reactants": "Ga51–F66 and As55–F64 formed, and S61–F64 and S61–F66 parted"}]}, "structures": {"about": "Positions in Å of the reacting groups and the atoms that hold them, with the vacuum along +z. The minima and saddles are r²SCAN+rVV10's. The slab is periodic in its plane, so two bonded atoms may be printed a cell apart.", "the path's start": "As43 3.99 -1.44 12.23; As45 7.99 -1.44 12.23; Ga49 3.99 0.39 13.81; Ga51 7.99 0.39 13.80; As55 6.00 1.58 14.46; As57 9.98 1.59 14.48; As59 2.00 1.59 14.47; S61 4.25 -1.30 17.43; F62 3.90 -1.40 15.88; F63 2.72 -1.23 17.77; F64 4.29 0.27 17.30; F65 4.20 -2.86 17.54; F66 5.78 -1.36 17.08; F67 4.60 -1.19 18.96", "the saddle": "As43 3.99 -1.43 12.19; As45 7.98 -1.45 12.23; Ga49 3.86 0.14 14.08; Ga51 8.00 0.37 13.82; As55 5.92 1.47 14.29; As57 9.97 1.59 14.48; As59 1.96 1.60 14.50; S61 5.02 -1.08 17.32; F62 3.90 -1.23 15.34; F63 3.59 -1.00 18.11; F64 5.00 0.58 17.10; F65 5.03 -2.70 17.47; F66 6.45 -1.15 16.46; F67 5.81 -0.91 18.65", "the path's end": "As43 3.99 -1.46 12.21; As45 8.00 -1.46 12.20; Ga49 3.82 0.09 14.07; Ga51 8.16 0.09 14.06; As55 5.99 1.31 13.92; As57 9.99 1.59 14.52; As59 1.98 1.59 14.53; S61 5.99 -0.26 16.85; F62 4.26 -0.90 15.62; F63 4.86 0.17 17.84; F64 5.99 2.24 15.48; F65 5.99 -1.73 17.26; F66 7.71 -0.89 15.62; F67 7.12 0.18 17.84"}, "notes_on_the_results": {"doubts": ["By the path's end, S61–F64 and S61–F66 parted too. The search didn't ask for that, and the energies include it."]}, "run_times": ["search for the step's paths with the learned potential PET-MAD and D3(BJ) (67 atoms): 1,779 s on 16 vCPUs (AMD EPYC).", "starts for a second search with the learned potential PET-MAD and D3(BJ) (67 atoms): 139 s on 8 vCPUs (Intel Xeon).", "searches for saddles and their ends with a learned potential, and not DFT (67 atoms): 33 s on one shared H100.", "r²SCAN+rVV10 relaxation in VASP, with the learned potential PET-MAD choosing the steps, 5 runs (60 to 67 atoms): 708 to 1,441 s each on 32 vCPUs (AMD EPYC, Intel Xeon).", "r²SCAN+rVV10 single point in VASP, after a rough start in RPBE, 8 runs (60 to 67 atoms): 411 to 7,595 s each on 32 vCPUs (AMD EPYC, Intel Xeon).", "r²SCAN+rVV10 relaxation of a molecule in VASP, with the learned potential PET-MAD choosing the steps (7 atoms): 392 s on 8 vCPUs (AMD EPYC).", "r²SCAN+rVV10 single point of a molecule in VASP, after a rough start in RPBE (7 atoms): 112 s on 8 vCPUs (AMD EPYC).", "r²SCAN+rVV10 search for saddles and their ends in VASP, with the learned potential PET-MAD choosing the steps, 2 runs (67 atoms): 37,039 to 87,625 s each on 32 vCPUs (AMD EPYC).", "search for the lowest product with the learned potential PET-MAD and D3(BJ) (67 atoms): 140 s on 16 vCPUs (Intel Xeon).", "first guesses at the step's saddles with the learned potential PET-MAD and D3(BJ) (67 atoms): 123 s on 16 vCPUs (Intel Xeon).", "relaxations with a learned potential, and not DFT (67 atoms): 13 s on one shared H100.", "checks of the proposed structures with the learned potential PET-MAD and D3(BJ) (67 atoms): 15 s on 8 vCPUs (Intel Xeon).", "rev-vdW-DF2 single point of a molecule in VASP, after a rough start in RPBE (7 atoms): 43 s on 8 vCPUs (AMD EPYC).", "RPBE single point of a molecule in VASP, after a rough start in RPBE (7 atoms): 21 s on 8 vCPUs (AMD EPYC).", "HSE06-D3(BJ) single point of a molecule in VASP, after a rough start in RPBE (7 atoms): 34 s on 8 vCPUs (Intel Xeon).", "rev-vdW-DF2 single point in VASP, after a rough start in RPBE, 4 runs (60 to 67 atoms): 832 to 1,431 s each on 32 vCPUs (AMD EPYC, Intel Xeon).", "RPBE single point in VASP, after a rough start in RPBE, 4 runs (60 to 67 atoms): 240 to 649 s each on 32 vCPUs (AMD EPYC, Intel Xeon).", "HSE06-D3(BJ) single point in VASP, after a rough start in RPBE, 4 runs (60 to 67 atoms): 2,284 to 11,916 s each on 32 vCPUs (AMD EPYC, Intel Xeon).", "r²SCAN+rVV10 force constants by finite differences in VASP, 4 runs (60 to 67 atoms): 7,790 to 15,001 s each on 32 vCPUs (AMD EPYC).", "r²SCAN+rVV10 force constants by finite differences in VASP (7 atoms): 1,352 s on 8 vCPUs (Intel Xeon)."]}